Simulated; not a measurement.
{"formula": "Ag2AlGeS4", "space_group": "I-4", "property": "Bader charges", "method": {"name": "r²SCAN, with Bader's analysis of the density", "program": "our DFT code", "known_error": "In our tests on over 100 crystals, our DFT code's and VASP's mean charges of an element differed by 0.01 e in the median, and by about 0.3 e at most, in perchlorates, where our DFT code's match a calculation with all the electrons."}, "notes": ["A Bader charge is not an oxidation state: in a salt it's usually smaller, and in an alloy it also counts how the atoms share the space.", "Our own script averages the atoms' charges, and gives any maximum of the density on a bond between two like atoms of a non-metal or metalloid to those atoms.", "The remaining notes are on the crystal's structure and ground state.", "r²SCAN can choose the wrong magnetic order, or give one to a crystal that really has none."], "caution": "The crystal's structure or ground state is in some doubt; see the notes after the results.", "structure": {"cell": {"a": 5.771, "c": 10.757}, "sites": [["Ag", "2a", 0, 0, 0], ["Ag", "2c", 0, 0.5, 0.25], ["Al", "2b", 0, 0, 0.5], ["Ge", "2d", 0, 0.5, 0.75], ["S", "8g", 0.2187, 0.2376, 0.6195]], "relaxed_in": "r²SCAN", "starting_structure": "a calculated one from the Alexandria database"}, "values": {"mean_charges_e": {"Ag": 0.44, "Al": 2.33, "Ge": 1.08, "S": -1.07}, "mean_basin_volumes_Å3": {"Ag": 22.1, "Al": 5.4, "Ge": 17.3, "S": 28.1}}, "ground_state": {"method": "r²SCAN", "program": "our DFT code", "energy_above_hull_meV_per_atom": 114, "magnetic_order": "antiferromagnetic"}, "notes_on_the_results": {"notes": ["The remaining notes are on the crystal's structure and ground state.", "In r²SCAN, a gap as narrow as this crystal's is often half the real one, or less."]}, "run_times": {"this_property": ["Our DFT code, r²SCAN single point with Bader charges (16 atoms, 288 k-points, spin-polarised): 4.5 min on 16 vCPUs (Intel Xeon)."]}}